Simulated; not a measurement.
{"formula": "TlTaS3", "space_group": "Pnma", "property": "point defect", "of": {"defect": "V on Ta's site"}, "method": {"name": "HSE06 supercell at one k-point, with the atoms held where r²SCAN left them after a search in PBEsol, and corrected for its size", "program": "VASP 6.6.1, with our DFT code for the band gap and the permittivities, and pydefect 0.10.1 for the correction", "known_error": "Twelve levels of V to Ni in five semiconductors, none an oxide or halide, lay 0.2 eV too near the valence band on average and up to 0.75."}, "notes": ["Charges from +2 to −2 were calculated, in a supercell of 60 atoms whose images lie 10.0 Å apart. There, at one mean-value k-point, away from Γ, VASP relaxed 25 defect structures with PBEsol, and then, with r²SCAN, the best at each charge that the defect held. A relaxation stops, often at its first step in the second functional, once it is predicted to gain under 4 meV more in the first or 8 meV in the second, and that gain is counted. One that runs out of steps may have up to 50 meV left. The size correction (after Kumagai and Oba) uses a static permittivity of 20 to over 200 by axis.", "VASP then ran HSE06 on seven of the defect's structures and on the perfect cell, with the atoms held. Those are the states that were stable in r²SCAN or might become so, with any other spin that lay lowest in PBEsol but that neither of the two could hold, and the hybrid hasn't tested any other charge. The valence-band top is the perfect cell's highest level, moved by r²SCAN's step from its k-point to the true top, and the gap of 1.1 eV is HSE06's by our DFT code. These values leave out spin–orbit coupling, which hardly changes the ground state's gap.", "An electron that might trap itself beside it wasn't sought. This V has no valence electron left to give once the defect's charge is 0, so at +2 the further holes are on the host's atoms. Only the nearest neighbours are listed, so longer bonds may be left out."], "caution": "Some of these results are doubtful; see the notes after them.", "structure": {"cell": {"a": 9.34, "b": 3.519, "c": 14.456}, "sites": [["Tl", "4c", 0.0253, 0.25, 0.1726], ["Ta", "4c", 0.3389, 0.25, 0.9305], ["S", "4c", 0.2461, 0.25, 0.7875], ["S", "4c", 0.3082, 0.25, 0.5], ["S", "4c", 0.479, 0.25, 0.0982]], "relaxed_in": "r²SCAN", "starting_structure": "a measured one from the Crystallography Open Database"}, "values": {"host_band_gap_eV": 1.09}, "ground_state": {"method": "r²SCAN", "program": "our DFT code", "energy_above_hull_meV_per_atom": 0, "magnetic_order": "none"}, "notes_on_the_results": {"notes": ["At a charge of 0 it was run only without spin, between two states that have spin. So a lower state there may have been missed, and the level that skips it isn't settled.", "As the Fermi level rises through the gap, the defect's charge seems to go from +2 to +1, then −1. (+2/+1) lies 0.18 eV above the valence-band top and 0.92 eV below the conduction-band bottom. (+1/−1) isn't settled, and came out 0.62 eV above the valence-band top and 0.47 eV below the conduction-band bottom. It takes more than one electron at once (negative U), and there the charge 0 lies 0.40 eV higher.", "Counting from the valence-band top, the study from r²SCAN's energies, in the same gap, has (+2/0) at 0.41 eV; (0/−1) at 0.51 eV.", "At a charge of −1, with one unpaired electron and 81% of the atoms' spin on one V, it has 5 S at 2.12 to 2.48 Å, where Ta had 5 S at 2.24 to 2.48 Å. At a charge of +1, with one unpaired electron and 80% of the atoms' spin on one V, it has 6 S at 2.27 to 2.64 Å, where Ta had 5 S at 2.24 to 2.48 Å, and lies 0.6 Å off the site, and one S atom has moved 1.0 Å off its site, and two S have formed a bond of 2.05 Å. At a charge of +2, it has 5 S at 2.13 to 2.44 Å, where Ta had 5 S at 2.24 to 2.48 Å (of which 1 S is now 3.29 Å away), and lies 0.9 Å off the site, and one S atom has moved 1.1 Å towards the defect's site, and two S have formed a bond of 2.05 Å.", "Where V has a partly filled d or f shell, its levels are less sure, since its structures and spins come from semilocal functionals, and a hybrid too can misplace such a shell. That near the valence-band top, and at so high a charge, (+2/+1) may not lie in the gap at all, given the error of the correction for the cell's size.", "The remaining notes are on the crystal's structure and ground state.", "Without spin–orbit coupling, a narrow gap in r²SCAN of a compound of Sb, Te, Hg or Tl can be too wide as well as too narrow."]}, "run_times": {"this_property": ["Our DFT code, r²SCAN single point (20 atoms, 20 k-points): 9 s on 4 vCPUs (AMD EPYC).", "Our DFT code, r²SCAN single point (20 atoms, 84 k-points): 19 s on 4 vCPUs (AMD EPYC).", "Our DFT code, HSE06 single point with band energies (20 atoms, 32 k-points, bands at 3 k-points): 2.1 min on 32 vCPUs (AMD EPYC).", "Our DFT code, HSE06 single point (20 atoms, 32 k-points): 93 s on 32 vCPUs (AMD EPYC).", "Our DFT code, r²SCAN single point with band energies (20 atoms, 48 k-points, bands at 4 k-points): 17 s on 4 vCPUs (AMD EPYC).", "Our DFT code, r²SCAN DFPT Γ-point phonons, permittivity and Born charges with their ground state (20 atoms, 84 k-points, 384-point k-mesh for the density and further k-points of its own for the field's response): 4.6 min on 16 vCPUs (AMD EPYC).", "Our DFT code, r²SCAN DFPT Γ-point phonons with their ground state (20 atoms, 330 k-points): 4.2 min on 16 vCPUs (AMD EPYC).", "pydefect, finite-size charge corrections, 37 runs: 3 to 14 s each on 4 vCPUs, summing to 3.0 min.", "Its runs, timed or not, include those on the perfect crystal, and the semilocal search for the defect's structures."]}}